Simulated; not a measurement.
{"property": "capture of carriers at a defect's level", "host": "silicon", "formula": "Si", "space_group": "Fd-3m", "defect": "Au on a site of Si next to an interstitial C", "symbol": "Au_Si–C_i", "level": "(-1/-2)", "series": ["Capture at the levels of Au_Si–C_i in silicon", "Capture at the (-1/-2) level of Au_Si in silicon, alone and with a neighbouring defect", "Capture at the (-1/-2) level of C_i in silicon, alone and with a neighbouring defect"], "method": "Every value is calculated by DFT, and not measured, in our plane-wave PAW DFT code. Each is under its method's name: the screened hybrid HSE06; DD-r²SCAN, which is r²SCAN with a share of 1/ε∞ = 0.089 of unscreened exact exchange; the middle-range hybrid HISS; or plain r²SCAN, whose gap is too narrow. The cell has 216 sites, on r²SCAN's lattice, with a shifted 2×2×2 k-mesh and smooth cutoffs centred on 390 eV (HSE06 and HISS) and 420 eV (DD-r²SCAN and r²SCAN). Each charge's start came from a search of many sites, shapes and spins in r²SCAN and HSE06, on an earlier build. HSE06 relaxed those starts. To find two states that a downhill path joins, one charge's structure is then given the other charge and relaxed. Each method relaxed both states at those spins, and followed each along the line through the minima, with closed shells kept unpolarised. Lower electronic states were searched for at both minima's structures, and not at the other points. The points take a looser SCF tolerance than the default, which moved a test's energy by under 0.2 meV. Where the carrier leaves its orbital on the defect, the difference of the two curves is extended as a straight line. Levels have Kumagai and Oba's correction (Phys. Rev. B 89, 195205), and count from that method's own band edges. Cross-sections follow Alkauskas, Yan and Van de Walle (Phys. Rev. B 90, 075202), on each method's anharmonic curves. All take HSE06's electron–phonon coupling with the bands within 26 meV of the edge, uncorrected for the cell's charge, and a point charge's Sommerfeld factor at HSE06's harmonic mean mass. That analysis is by our own code. There is no spin–orbit coupling, dispersion term, vibrational entropy or narrowing of the gap by vibrations.", "lab_check": {"result": "This kind missed most of the marks that were set before it was compared with measurements. Only its levels passed. The figures are HSE06's, mostly for Si, Ge and GaN, and no gate oxide or silicon nitride was checked.", "levels": "Passed in HSE06 and DD-r²SCAN, and missed in the other two. 55 of 57 were found, and missed by 0.13 eV on average (10% of the gap), and by up to 0.67. DD-r²SCAN's missed by 0.13, HISS's by 0.18 and r²SCAN's by 0.28. Differences within a host missed by 0.14 eV, which is 90% of their mean size, though those over 0.2 eV had the right sign in 93% of pairs. The only three in oxides (Ga₂O₃ and ZnO) were all about 0.4 eV too shallow (34 to 71% of their depth). HSE06's gaps of GaN and AlN are 8% too narrow, and the other hybrids' 5 to 16% too wide. Oxides' gaps may be further off.", "relaxation_energies": "Missed. 20 were too large by 0.17 eV on average (53% of the measured mean), as an offset and not a factor, and the other hybrids' were larger still. In GaN about 0.07 eV of that comes from how the measured ones are defined. Changes within a host were good to 28%, and those over 0.1 eV had the right sign in 96% of pairs. Ten phonon energies were 37% too low, largely as they leave out the ions beyond the cell.", "light": "Missed. All 16 energies were too low, by 0.45 eV on average (17%; DD-r²SCAN's missed by 12% and HISS's by 11%) and by up to 1.3 in ZnO, though changes over 0.2 eV within a host all had the right sign. Ten widths in GaN were within 11% on average, but their order was unreliable.", "cross_sections": "Missed badly. 30 of 44 got a value. The 16 that release under three times their relaxation energy were off by a median factor of 10, and by up to 10⁵. The other 14 were off by a median factor of about 6,000, and by up to 10¹⁰ or more, nearly all too low, as were all 7 at attractive centres.", "barriers": "Missed. The cross-sections' own had a value for only 11, which missed by 0.02 eV on average, or as much as their size. Of the 16 classical barriers on the curves, 8 were under 0.1 eV, and the rest were 0.12 to 2.3 eV. So a high barrier or a small cross-section here doesn't show that the real capture is slow."}, "known_error": "A random sample, of 69 levels of 25 defects, was repeated in HSE06 in a cell about twice as large, at one k-point. In gaps over 2 eV the levels moved by 0.3% of the gap on average, the relaxation energies by 1.5% of their mean and the barriers by 5% of theirs. In narrower gaps those were 1.3%, 7% and 27%, the last mostly in a few cases. Cross-sections typically moved under twofold, but at worst by over 10⁵ (in Ge). By the later, fuller set of those repeats, about one in nine distances between the minima, and one in seven Huang–Rhys factors, moved by 10% or more. Searching 26 crossings in all coordinates changed their barriers by about 20% of their mean, and lowered 5 by over 0.1 eV. In a small cell, VASP's HSE06 repeated 172 sums of the two relaxation energies to 0.3% of their mean in the wider gaps, and to 0.5% in the narrower. In one more it ended in another electronic state, and was 55% higher. A barrier that rests on an extended curve is rough. Searching 61 defects again, with three times the random moves, found a lower state at 7 of their 183 stable charges (4%).", "definitions": "Q is the mass-weighted distance along the straight line from the higher charge's minimum (x = 0) to the lower's (x = 1). A charge's relaxation energy is its energy at the other's structure above its own minimum. Its phonon energy is from the cell's curvature along Q about that minimum, and its Huang–Rhys factor counts the phonons in its relaxation. A barrier on the curves is the least classical energy at which the two states meet, with the carrier at its band's edge. Tunnelling or a crossing off the line can make a real activation energy far lower, and a repulsive centre's field adds to it. Marcus's is (released − λ)²/4λ, for the mean relaxation energy λ, where the two are within twofold. A capture is inverted if it releases more than the final charge's relaxation energy. Light's energies are vertical ones, between the level and that band's edge. They're given where they lie in the gap and both charges keep the carrier on the defect, and don't show that it glows. A width is at half height, for a Gaussian. It takes one vibration along the line for all those in the cell, and so is narrower than they would give wherever soft and stiff ones both take part. A cross-section is for direct capture by many phonons alone, into one final structure, and is the coefficient over √(3kT/m), with the density-of-states mass. It leaves out capture through excited or hydrogen-like states, other vibrations, Auger capture and light, so a real one can be far larger. The carrier is taken to be in its band, though many oxides trap holes by themselves. A host's atom between the sites, with an empty site beside it, has sometimes just swung aside by about 1 Å, with its bonds whole. A small v is a vacancy.", "notes_with_values_in_HSE06_unless_they_name_another_method": ["Some of these results are doubtful; see the notes after them."], "band_gap_eV": {"HSE06": 1.14, "DD-r²SCAN": 1.15, "HISS": 1.42, "r²SCAN": 0.77}, "level_above_valence_band_eV": {"HSE06": 1.05, "DD-r²SCAN": 1.05, "HISS": 1.25, "r²SCAN": 0.84}, "distance_between_the_minima_u½Å": {"HSE06": 1.37, "DD-r²SCAN": 1.31, "HISS": 1.38, "r²SCAN": 1.14}, "longest_move_of_an_atom_Å": {"HSE06": 0.08, "DD-r²SCAN": 0.08, "HISS": 0.08, "r²SCAN": 0.07}, "states": [{"charge": -1, "net_spin_μB": 0, "structure_in_HSE06": "One C lies between the sites, with 3 Si at 1.81 to 1.85 Å. One Au lies 0.59 Å from a 4-fold site of Si, with 5 Si at 2.43 to 2.57 Å. Those two atoms are 3.50 Å apart. Of the host's other atoms, these have drawn apart: Si–Si from 2.36 to 3.33 Å.", "relaxation_energy_eV": {"HSE06": 0.1, "DD-r²SCAN": 0.1, "HISS": 0.12, "r²SCAN": 0.07}, "phonon_energy_meV": {"HSE06": 21, "DD-r²SCAN": 21, "HISS": 22, "r²SCAN": 21}, "Huang_Rhys_factor": {"HSE06": 4.8, "DD-r²SCAN": 4.4, "HISS": 5.2, "r²SCAN": 3.3}}, {"charge": -2, "net_spin_μB": 1, "structure_in_HSE06": "One C lies between the sites, with 3 Si at 1.81 to 1.86 Å. One Au lies 0.59 Å from a 4-fold site of Si, with 5 Si at 2.42 to 2.52 Å. Those two atoms are 3.48 Å apart. Of the host's other atoms, these have drawn apart: Si–Si from 2.36 to 3.34 Å.", "relaxation_energy_eV": {"HSE06": 0.1, "DD-r²SCAN": 0.09, "HISS": 0.11, "r²SCAN": 0.05}, "phonon_energy_meV": {"HSE06": 21, "DD-r²SCAN": 21, "HISS": 22, "r²SCAN": 20}, "Huang_Rhys_factor": {"HSE06": 4.6, "DD-r²SCAN": 4.2, "HISS": 5.0, "r²SCAN": 2.7}}], "electron_capture": {"reaction": "Au_Si–C_i(-1) + e⁻ → Au_Si–C_i(-2)", "centre": "repulsive", "energy_released_eV": {"HSE06": 0.09, "DD-r²SCAN": 0.1, "HISS": 0.17, "r²SCAN": -0.07}, "barrier_on_the_curves_eV": {"HSE06": 0.0, "DD-r²SCAN": 0.0, "HISS": 0.01, "r²SCAN": 0.07}, "Marcus's_barrier_eV": {"HSE06": 0.0, "DD-r²SCAN": 0.0, "HISS": 0.01, "r²SCAN": 0.07}, "emitted_light_eV": {"HISS": 0.06}, "absorbed_light_that_frees_the_carrier_eV": {"HSE06": 0.2, "DD-r²SCAN": 0.2, "HISS": 0.29}, "direct_multiphonon_cross_section_at_300_K_cm²": {"HSE06": 2.9e-17, "DD-r²SCAN": 4.1e-17, "HISS": 3.1e-17}, "its_range_among_the_hybrids_in_decades": 0.2, "in_HSE06": {"coupling_eV_per_u½Å": 0.0064, "coupling_taken_at": "Au_Si–C_i(-2)", "Sommerfeld_factor_at_300_K": 0.034, "coefficient_at_300_K_cm³_per_s": 6e-10, "cross_section_cm²": {"150 K": 1.5e-17, "450 K": 3.5e-17}, "its_activation_energy_near_300_K_eV": 0.02}}, "hole_capture": {"reaction": "Au_Si–C_i(-2) + h⁺ → Au_Si–C_i(-1)", "centre": "attractive", "energy_released_eV": {"HSE06": 1.05, "DD-r²SCAN": 1.05, "HISS": 1.25, "r²SCAN": 0.84}, "barrier_rests_on_an_extended_curve_in": "HSE06, DD-r²SCAN, HISS and r²SCAN", "barrier_on_the_curves_eV": {"HSE06": 2.3, "DD-r²SCAN": 2.47, "HISS": "over 2.5", "r²SCAN": 2.25}, "Marcus's_barrier_eV": {"HSE06": 2.29, "DD-r²SCAN": 2.45, "HISS": "over 2.5", "r²SCAN": 2.45}, "emitted_light_eV": {"HSE06": 0.95, "DD-r²SCAN": 0.95, "HISS": 1.14, "r²SCAN": 0.77}, "its_width_at_0_K_eV": {"HSE06": 0.11, "DD-r²SCAN": 0.11, "HISS": 0.12, "r²SCAN": 0.09}, "absorbed_light_that_frees_the_carrier_eV": {"DD-r²SCAN": 1.14, "HISS": 1.36}, "doubts_on_the_cross_section": "In HSE06 the capture releases over three times its relaxation energy, where one vibration gives far too little, and other routes usually take over. An attractive centre often captures much faster through its hydrogen-like states.", "direct_multiphonon_cross_section_at_300_K_cm²": {"HSE06": "under 1e-24", "DD-r²SCAN": "under 1e-24", "HISS": "under 1e-24", "r²SCAN": "under 1e-24"}, "in_HSE06": {"coupling_eV_per_u½Å": 0.02, "coupling_taken_at": "Au_Si–C_i(-2)", "Sommerfeld_factor_at_300_K": 14.0}}, "agreement_between_methods": {"the_level_lies": {"in the gap's upper half": "HSE06, DD-r²SCAN and HISS", "outside the gap": "r²SCAN"}, "the_lower_barrier_on_the_curves_is": {"the electron's": "HSE06, DD-r²SCAN, HISS and r²SCAN"}, "the_electron's_capture_is": {"not inverted": "HSE06 and r²SCAN", "inverted": "DD-r²SCAN and HISS"}, "the_hole's_capture_is": {"inverted": "HSE06, DD-r²SCAN, HISS and r²SCAN"}, "range_of_λ_among_the_hybrids_as_percent_of_its_mean": 21}, "atoms_in_HSE06": {"orbital_that_takes_the_carrier": "By Löwdin's projections at x = 0.5 and one k-point, which can make like atoms differ, it has 23% on Si5 (mostly p), 22% on Si4 (mostly p) and 11% on Au1 (mostly d), and 11% on the half of the atoms that is furthest from the defect.", "bonds_and_near_distances_that_change_most_Å_from_-1_to_-2": ["Si2–Au1 2.566 → 2.520", "Si7–Si4 2.373 → 2.339", "Si8–Si5 2.373 → 2.339", "Si5–Au1 2.456 → 2.427", "Si4–Au1 2.455 → 2.427", "Si8–Si9 2.370 → 2.344"], "columns": "atom | place at x = 0, in Å from the defect's middle | move to x = 1, in Å | moments at x = 0 and 1, in μB", "nearest_atoms": ["Au1 | 1.18 -1.18 0.52 | 0.00 0.00 0.03 | 0.18 0.00", "C1 | -1.18 1.18 -0.52 | 0.02 -0.02 0.01 | -0.44 0.43", "Si1 | -2.42 2.42 -1.01 | 0.02 -0.02 0.01 | -0.05 0.05", "Si2 | -0.59 0.59 1.09 | 0.03 -0.03 0.01 | -0.04 0.05", "Si3 | 0.02 -0.01 -1.27 | 0.03 -0.03 0.02 | -0.03 0.05", "Si4 | 0.26 -2.91 2.00 | -0.04 -0.02 -0.07 | 0.15 0.00", "Si5 | 2.91 -0.26 2.00 | 0.02 0.04 -0.07 | 0.15 0.00", "Si6 | 2.74 -2.74 -0.70 | -0.02 0.02 0.03 | 0.01 0.00", "Si7 | -1.08 -4.27 0.59 | -0.04 -0.05 0.02 | 0.04 0.00", "Si8 | 4.27 1.08 0.59 | 0.05 0.04 0.02 | 0.04 0.00", "Si9 | 5.67 2.47 1.92 | 0.04 0.03 0.00 | 0.03 0.00"]}, "curves_in_HSE06": {"columns": "x | Q in u½Å | the cell's energy in eV above its own minimum, of Au_Si–C_i(-1) | of Au_Si–C_i(-2). Brackets mark a point that the curve leaves out, as one charge's electrons are changing their state there or before it, and a dash one that wasn't obtained.", "points": ["-6.06 | -8.30 | (2.584) | –", "-4.86 | -6.66 | (1.701) | (2.235)", "-2.47 | -3.39 | (0.546) | (0.736)", "-1.18 | -1.62 | 0.137 | (0.297)", "0.00 | 0.00 | 0.000 | 0.096", "0.25 | 0.34 | 0.006 | 0.054", "0.50 | 0.69 | 0.025 | 0.024", "0.75 | 1.03 | 0.057 | 0.006", "1.00 | 1.37 | 0.101 | 0.000", "2.19 | 3.01 | (0.443) | 0.144", "3.43 | 4.70 | – | 0.606", "4.68 | 6.41 | – | 1.404", "5.98 | 8.19 | – | 2.602"]}, "host_crystal": {"primitive_cell_Å": ["0.0000 2.7221 -2.7221", "-2.7221 -2.7221 0.0000", "0.0000 2.7221 2.7221"], "supercell_matrix": [[-3, -6, -3], [-3, 0, 3], [-3, 0, -3]], "nearest_image_Å": 16.3, "means_over_directions_in_HSE06": {"optical_permittivity": 11.22, "static_permittivity": 11.2}, "masses_of_one_band_and_valley_in_HSE06": {"electron": {"density_of_states": 0.32, "harmonic_mean": 0.26}, "hole": {"density_of_states": 0.57, "harmonic_mean": 0.22}}}, "notes_on_the_results": {"notes_with_values_in_HSE06_unless_they_name_another_method": ["The search for starts, in HSE06 or r²SCAN, met a state a little under its own lowest Au_Si–C_i(-1), at this charge or another, in which the host had rearranged further or another defect had formed. That state wasn't taken as a start.", "In the search for starts Au_Si–C_i(-1) had another spin within 0.1 eV, so its spin is undecided.", "In r²SCAN the search's lowest Au_Si–C_i(-1) had a net spin of 2 μB, but that method's values here are at HSE06's spin.", "Au_Si–C_i(-1) has opposed moments, and may be a broken-symmetry stand-in for its true spin state.", "In r²SCAN the level lies outside the gap, so one of the two charges would give up its carrier to a band."]}, "run_times": ["HSE06 relaxation and search for lower electronic states in our DFT code, 3 runs (217 atoms): 49 to 92 s each on one H100.", "HSE06 in our DFT code: both charges' relaxations, the points of both curves, and the searches for lower electronic states (217 atoms): 523 s on one H100.", "HSE06 relaxation of the perfect supercell, and band edges in the primitive cell, in our DFT code (216 atoms): 16 s on one H200.", "HSE06 electron–phonon couplings with the band edges in our DFT code (217 atoms): 452 s on one H100.", "DD-r²SCAN in our DFT code: both charges' relaxations, the points of both curves, and the searches for lower electronic states (217 atoms): 811 s on one H100.", "DD-r²SCAN relaxation of the perfect supercell, and band edges in the primitive cell, in our DFT code (216 atoms): 18 s on one H100.", "HISS in our DFT code: both charges' relaxations, the points of both curves, and the searches for lower electronic states (217 atoms): 561 s on one H100.", "HISS relaxation of the perfect supercell, and band edges in the primitive cell, in our DFT code (216 atoms): 29 s on one H200.", "r²SCAN in our DFT code: both charges' relaxations, the points of both curves, and the searches for lower electronic states (217 atoms): 4,252 s on 32 vCPUs (AMD EPYC 9755).", "r²SCAN relaxation of the perfect supercell, and band edges in the primitive cell, in our DFT code (216 atoms): 38 s on 32 vCPUs (AMD EPYC)."]}